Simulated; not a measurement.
{"formula": "La5Bi4As", "space_group": "I4/mmm", "property": "Bader charges", "method": {"name": "r²SCAN+rVV10, with Bader's analysis of the density", "program": "our DFT code", "known_error": "In our tests on over 100 crystals, our DFT code's and VASP's mean charges of an element differed by 0.01 e in the median, and by about 0.3 e at most, in perchlorates, where our DFT code's match a calculation with all the electrons."}, "notes": ["Sites are numbered by element in the order of the structure's list, and are given only where an element's atoms differ by 0.05 e or more.", "A Bader charge is not an oxidation state: in a salt it's usually smaller, and in an alloy it also counts how the atoms share the space.", "Our own script averages the atoms' charges, and gives any maximum of the density on a bond between two like atoms of a non-metal or metalloid to those atoms.", "Electrons between the atoms, as in an electride, count as an atom's unless the density has a maximum there.", "The values leave out spin–orbit coupling."], "structure": {"cell": {"a": 4.63, "c": 32.652}, "sites": [["La", "2a", 0, 0, 0], ["La", "4e", 0, 0, 0.1999], ["La", "4e", 0, 0, 0.4053], ["Bi", "4e", 0, 0, 0.0992], ["Bi", "4e", 0, 0, 0.3018], ["As", "2b", 0, 0, 0.5]], "relaxed_in": "r²SCAN+rVV10", "starting_structure": "a calculated one from the Alexandria database"}, "values": {"mean_charges_e": {"La": 1.58, "Bi": -1.54, "As": -1.73}, "charges_of_unlike_sites_e": {"La1": 1.66, "La2": 1.54, "La3": 1.57}, "mean_basin_volumes_Å3": {"La": 24.8, "Bi": 46.3, "As": 40.7}}, "ground_state": {"method": "r²SCAN+rVV10", "program": "our DFT code", "energy_above_hull_meV_per_atom": 31, "magnetic_order": "none"}, "notes_on_the_results": {"notes": ["The remaining notes are on the crystal's structure and ground state.", "Spin–orbit coupling takes the ground state's density of states at the Fermi level from 0.08 to 0.14 per eV per atom."]}, "run_times": {"this_property": ["Our DFT code, r²SCAN+rVV10 single point with Bader charges (10 atoms, 256 k-points): 32 s on 4 vCPUs (AMD EPYC)."]}}